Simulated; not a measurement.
{"formula": "AgAsTeO6", "space_group": "P-31c", "property": "point defect", "of": {"defect": "interstitial O"}, "method": {"name": "DD-RSH-CAM supercell at one k-point, with the atoms held where r²SCAN left them after a search in PBEsol, and corrected for its size", "program": "VASP 6.6.1, with our DFT code for the band gap and the permittivities, and pydefect 0.10.1 for the correction"}, "notes": ["Charges from 0 to −2 were calculated, in a supercell of 72 atoms whose images lie 10.0 Å apart. There, at one mean-value k-point, away from Γ, VASP relaxed ten defect structures with PBEsol, and then, with r²SCAN, the best at each charge that the defect held. A relaxation stops, often at its first step in the second functional, once it is predicted to gain under 4 meV more in the first or 8 meV in the second, and that gain is counted. One that runs out of steps may have up to 50 meV left. The size correction (after Kumagai and Oba) uses a static permittivity of 6.1 to 10.9 by axis.", "Only its likeliest places were calculated, so a lower one may have been missed. Only the nearest neighbours are listed, so longer bonds may be left out.", "In our tests on nine oxides of Zn, Cd or main-group metals, DD-RSH-CAM's gap was always wider than the measured one, by 0.7 eV on average. So this gap may be too wide, and levels may lie nearer one edge or both than is given.", "The remaining notes are on the crystal's structure and ground state.", "r²SCAN puts Cu's and Ag's filled d levels too high, so such a compound's gap is typically 0.8 to 1.5 eV too narrow, and can close."], "caution": "Some of these results are doubtful; see the notes after them.", "structure": {"cell": {"a": 5.023, "c": 10.606}, "sites": [["Ag", "2b", 0, 0, 0], ["As", "2c", "1/3", "2/3", 0.25], ["Te", "2d", "2/3", "1/3", 0.25], ["O", "12i", 0.0135, 0.3848, 0.1504]], "relaxed_in": "r²SCAN", "starting_structure": "a calculated one from the Alexandria database"}, "values": {"host_band_gap_eV": 3.82, "stable_charges": [0, -2], "further_charges_may_be_stable": true, "transition_levels": [{"charges": "0/-2", "above_valence_band_eV": 3.78, "below_conduction_band_eV": 0.03}]}, "ground_state": {"method": "r²SCAN", "program": "our DFT code", "energy_above_hull_meV_per_atom": 0, "magnetic_order": "none"}, "notes_on_the_results": {"notes": ["VASP then ran DD-RSH-CAM on three of the defect's structures and on the perfect cell, with the atoms held. Those are the states that were stable in r²SCAN or might become so, and the hybrid hasn't tested any other charge. The valence-band top is the perfect cell's highest level, moved by r²SCAN's step from its k-point to the true top, and the gap of 3.8 eV is DD-RSH-CAM's by our DFT code. These values leave out spin–orbit coupling, which narrows the ground state's gap by 0.05 eV. DD-RSH-CAM's share of exact exchange falls from 100% at short range to 25% at long range, which is the inverse of the crystal's electronic permittivity, and is half way between at 0.3 Å.", "As the Fermi level rises through the gap, the defect's charge goes from 0 to −2. (0/−2) lies 3.78 eV above the valence-band top and 0.03 eV below the conduction-band bottom. It takes more than one electron at once (negative U), and there the charge −1 lies 0.60 eV higher. No positive state was found to be stable in the gap.", "Counting from the valence-band top, the study from r²SCAN's energies, in HSE06's gap of 2.1 eV, has no level in the gap.", "At a charge of −2, it has 1 Te at 1.85 Å. At a charge of 0, it has 1 O at 1.46 Å, and one O atom has moved 0.9 Å away from it.", "At a charge of 0, DD-RSH-CAM leaves a force of 1.8 eV/Å, net of any in the perfect cell, on an atom, so that state might gain up to some tenths of an eV by relaxing.", "No run was made at a positive charge, since the search stops where PBEsol shows no level of the defect's own for more holes, so such a state isn't ruled out. That near the conduction-band bottom, and at so high a charge, (0/−2) may not lie in the gap at all, given the error of the correction for the cell's size. Not every starting structure settled in the search for a distortion that traps a hole at a charge of −2, so a lower state at a charge of −1 may have been missed."], "on_the_method": {"known_error": "This sort of defect wasn't checked systematically, but donors' levels deeper than 0.1 eV were 0.4 eV from measured ones on average, and anion vacancies' 0.2 eV."}}, "run_times": {"this_property": ["Our DFT code, r²SCAN DFPT permittivity and Born charges with their ground state (18 atoms, 108 k-points, further k-points of its own for the field's response): 54 s on 16 vCPUs (AMD EPYC).", "Our DFT code, RPA@r²SCAN dielectric matrix at one q-point with its ground state (18 atoms, 4 k-points, 967 empty bands, 150 eV screening cutoff): 25 s on 16 vCPUs (Intel Xeon).", "Our DFT code, DD-RSH-CAM single point (18 atoms, 75 k-points): 66 s on 16 vCPUs (Intel Xeon).", "Our DFT code, DD-RSH-CAM's screened stand-in single point with band energies (18 atoms, 75 k-points, bands at 3 k-points): 3.5 min on 16 vCPUs (Intel Xeon).", "Our DFT code, r²SCAN single point (18 atoms, 48 k-points): 11 s on 4 vCPUs (Intel Xeon).", "Our DFT code, HSE06 single point with band energies (18 atoms, 75 k-points, bands at 3 k-points): 97 s on 16 vCPUs (Intel Xeon).", "Our DFT code, r²SCAN single point with band energies (18 atoms, 108 k-points, bands at 4 k-points): 17 s on 4 vCPUs (Intel Xeon).", "Our DFT code, r²SCAN DFPT Γ-point phonons, permittivity and Born charges with their ground state (18 atoms, 108 k-points, further k-points of its own for the field's response): 1.8 min on 16 vCPUs (Intel Xeon).", "pydefect, finite-size charge corrections, 17 runs: 2 to 4 s each on 4 vCPUs (AMD EPYC), summing to 48 s.", "Its runs, timed or not, include those on the perfect crystal, and the semilocal search for the defect's structures."]}}